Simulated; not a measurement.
{"formula": "EuLuCuS3", "space_group": "Cmcm", "property": "magnetocrystalline anisotropy and orbital moments", "method": {"name": "r²SCAN with spin–orbit coupling, by second variation with a local stand-in for r²SCAN's exchange–correlation kernel in the spins' response", "program": "dft", "known_error": "On insulators of Gd and Eu in our tests, the results that passed our checks missed the measured anisotropy by up to 0.4 meV for each such atom."}, "notes": ["These values belong to the calculated collinear order, which may well not be the real one, and another order would have others.", "The finest k-mesh has 768 points, with 139 empty bands and a smearing of 0.05 eV.", "The remaining notes are on the crystal's structure and ground state.", "r²SCAN can make the volume of a compound of divalent Eu 5% too small.", "r²SCAN puts europium's filled 4f states too high, so the real gap may be much wider than r²SCAN's.", "r²SCAN can choose the wrong magnetic order, or give one to a crystal that really has none."], "caution": "Some of these results are doubtful; see the notes after them.", "structure": {"cell": {"a": 3.863, "b": 12.779, "c": 9.981}, "sites": [["Eu", "4c", 0, 0.2504, 0.25], ["Lu", "4a", 0, 0, 0], ["Cu", "4c", 0, 0.5269, 0.25], ["S", "4c", 0, 0.9225, 0.25], ["S", "8f", 0, 0.3631, 0.5664]], "relaxed_in": "r²SCAN", "starting_structure": "a calculated one from the Materials Project"}, "values": {"anisotropy_constant_MJ_per_m3": null}, "ground_state": {"method": "r²SCAN", "program": "dft", "energy_above_hull_meV_per_atom": 0, "magnetic_order": "ferromagnetic", "kind_of_order_is_decided_in_this_method": false}, "notes_on_the_results": {"notes": ["None of the figures below is given as a value, since in r²SCAN Eu's f shell has an orbital moment of 0.10 μB against its spin, so it isn't just half filled, and semilocal functionals misjudge f levels that lie so near the Fermi level.", "Spin–orbit coupling is added to the collinear state by second variation. In r²SCAN the spin moments within atomic spheres are Eu 6.84 μB. The net spin moment gives μ₀M = 0.66 T. Without spin–orbit coupling, and on a rough k-mesh, the gap is about 0.2 eV.", "The easiest direction comes out as c. Spins along b cost 0.90 meV per magnetic atom more, and along a, the hardest, 1.62. The barrier between the first two is K = 1.17 MJ/m³, to within about 0.10 from the k-points and their smearing.", "Orbital moments within atomic spheres, in second variation, with the spins along c and then along b, and positive where parallel to the atom's spin: Eu −0.102 and −0.086 μB.", "Nor is the anisotropy settled, since in the self-consistent runs with spin–orbit coupling it has next to no gap.", "The remaining notes are on the crystal's structure and ground state.", "The magnetic order is undecided, since the lowest states are too close to rank with confidence."]}, "run_times": {"this_property": ["r²SCAN single point with force-theorem magnetic anisotropy, 2 runs (12 atoms, 96 k-points, spin-polarised): 51 s and 2.3 min (768-point k-mesh for the non-self-consistent bands) on 16 vCPUs (Intel Xeon).", "pymatgen, Ewald sums of magnetic dipoles: 1 s on 4 vCPUs (AMD EPYC).", "r²SCAN+SOC single point (12 atoms, 768 k-points): 20 min on 16 vCPUs (Intel Xeon).", "Together these used 6.3 vCPU-hours."]}}